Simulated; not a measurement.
{"formula": "SO2Cl2", "space_group": "Fdd2", "property": "refractive index and optical absorption", "method": {"name": "r²SCAN+rVV10 by independent particles, moved to HSE06's gap, without excitons, local fields, phonons or spin–orbit coupling", "program": "dft", "known_error": "In our tests on three crystals of molecules or rare-gas atoms the refractive index was 6 to 9% too high, partly because their relaxed cells are denser than the measured ones."}, "notes": ["Local fields, which are strong in a molecule or a molecular ion, would lower the index most along its bonds, and can halve the birefringence.", "The onsets rest on HSE06's gap, which is too narrow in such crystals, and leave out excitons, which lower a real edge and so take back much of that error, or reverse it. In our two tests, that gap lay 0.3 and 0.4 eV above the measured edge of absorption.", "The remaining notes are on the crystal's structure and ground state.", "In a crystal of molecules, the gap in r²SCAN+rVV10 was typically 35 to 45% narrower than by G₀W₀ in our tests."], "values": {"refractive_index_at_long_wavelengths": 1.69, "electronic_permittivity": 2.87, "refractive_index_at_589_nm": 1.72, "refractive_index_at_589_nm_by_polarisation": {"along a": 1.77, "along b": 1.66, "along c": 1.72}, "birefringence_at_long_wavelengths": 0.091, "birefringence_at_589_nm": 0.101, "abbe_number": 43, "onset_of_direct_absorption_at_1_per_μm_eV": 5.61, "onset_above_band_gap_eV": 0.1, "onset_of_direct_absorption_at_10_per_μm_eV": 6.06, "direct_absorption_at_589_nm_per_μm": 0, "efficiency_of_an_ideal_solar_cell_0.5_μm_thick_by_direct_absorption_percent": 0.0}, "structure": {"cell": {"a": 9.99, "b": 14.542, "c": 5.701}, "sites": [["S", "8a", 0, 0, 0], ["Cl", "16b", 0.1077, 0.206, 0.4736], ["O", "16b", 0.0512, 0.0781, 0.8792]], "relaxed_in": "r²SCAN+rVV10", "starting_structure": "a calculated one from the Materials Project"}, "ground_state": {"method": "r²SCAN+rVV10", "program": "dft", "energy_above_hull_meV_per_atom": 0, "magnetic_order": "none"}, "notes_on_the_results": {"notes": ["Every transition is moved up by 1.20 eV, which makes the least direct gap 5.52 eV, as in HSE06. That is also its band gap.", "The transition across r²SCAN+rVV10's least direct gap, at Γ, is weak: its Kane energy 2|p|²/m is 0.06 eV, as a mean over polarisations (0.00 along a, 0.18 along b and 0.00 along c). The first transition at that point whose mean Kane energy is 1 eV or more lies 0.92 eV higher.", "Some polarisation reaches 1 per μm at 5.58 eV, and at 5.68 eV all of them do, a spread of 0.09 eV. By axis, it is first reached at 5.65 eV along a, 5.58 eV along b and 5.68 eV along c.", "Up to 13 eV, the mean ε₂, smoothed by 0.1 eV, has 6 peaks, of which the lowest in energy and the most prominent are 0.61 at 6.1 eV, 4.0 at 7.1 eV, 4.6 at 10.3 eV and 3.4 at 12.1 eV."]}, "run_times": {"this_property": ["HSE06 single point with band energies (10 atoms, 45 k-points, bands at 7 k-points): 17 s on 16 vCPUs (AMD EPYC).", "r²SCAN+rVV10 single point with independent-particle optics (10 atoms, 5×5×5 k-mesh, 72 bands, k·p interpolation between the k-points): 45 s on 4 vCPUs (AMD EPYC).", "r²SCAN+rVV10 single point with independent-particle optics (10 atoms, 5×5×5 k-mesh, 1 k-point for the optics, 22 empty bands): 29 s on 4 vCPUs (AMD EPYC).", "Together these used 9.5 vCPU-minutes."]}}